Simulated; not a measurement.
{"formula": "Cs5NaAs2", "space_group": "P6_3/mmc", "property": "electric field gradients and quadrupole couplings", "method": {"name": "r²SCAN+rVV10", "program": "dft", "known_error": "In our tests on 74 crystals, 83 quadrupole couplings of various elements lay typically 10% from the measured ones, and within 25% four times in five, though small ones can be far off."}, "notes": ["The gradients are for atoms at rest. Vzz is the tensor's principal value of largest size. A coupling is the size of eQVzz/h, for the isotope's tabulated quadrupole moment Q (Stone, IAEA, INDC(NDS)-0833, 2021). A site's number counts its element's sites in the structure's order."], "caution": "The crystal's structure or ground state is in some doubt; see the notes after the results.", "structure": {"cell": {"a": 6.326, "c": 21.077}, "sites": [["Cs", "2c", "1/3", "2/3", 0.25], ["Cs", "4e", 0, 0, 0.1253], ["Cs", "4f", "1/3", "2/3", 0.0525], ["Na", "2d", "1/3", "2/3", 0.75], ["As", "4f", "1/3", "2/3", 0.62]], "relaxed_in": "r²SCAN+rVV10", "starting_structure": "a calculated one from the Alexandria database"}, "values": {"sites": {"Cs1": {"Vzz_1e21_V_per_m2": -1.44, "asymmetry": 0.0, "isotope": "133Cs", "quadrupole_coupling_size_MHz": 0.119, "highest_NQR_line_MHz": 0.026}, "Cs2": {"Vzz_1e21_V_per_m2": 17.0, "asymmetry": 0.0, "isotope": "133Cs", "quadrupole_coupling_size_MHz": 1.41, "highest_NQR_line_MHz": 0.302}, "Cs3": {"Vzz_1e21_V_per_m2": -3.12, "asymmetry": 0.0, "isotope": "133Cs", "quadrupole_coupling_size_MHz": 0.259, "highest_NQR_line_MHz": 0.055}, "Na": {"Vzz_1e21_V_per_m2": -3.87, "asymmetry": 0.0, "isotope": "23Na", "quadrupole_coupling_size_MHz": 9.74, "highest_NQR_line_MHz": 4.87}, "As": {"Vzz_1e21_V_per_m2": 3.29, "asymmetry": 0.0, "Vzz_axis": "along c (towards a neighbouring Na)", "isotope": "75As", "quadrupole_coupling_size_MHz": 24.7, "highest_NQR_line_MHz": 12.4}}}, "ground_state": {"method": "r²SCAN+rVV10", "program": "dft", "energy_above_hull_meV_per_atom": 29, "magnetic_order": "none"}, "notes_on_the_results": {"notes": ["By Löwdin's projections, As's p orbital along the axis of Vzz holds 1.34 electrons, and the two across it 1.36 each on average. These counts move charge from anions to cations, so they compare only between sites with like neighbours, and to about 0.03 electron. In our tests an imbalance of under 0.2 electron followed the gradient poorly.", "The remaining notes are on the crystal's structure and ground state.", "In r²SCAN+rVV10, a gap as narrow as this crystal's is often half the real one, or less."]}, "run_times": {"this_property": ["r²SCAN+rVV10 single point with electric field gradients (16 atoms, 72 k-points): 59 s on 4 vCPUs (Intel Xeon).", "r²SCAN+rVV10 single point (16 atoms, 72 k-points): 94 s on 4 vCPUs (Intel Xeon).", "Together these used 10 vCPU-minutes."]}}